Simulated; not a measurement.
{"formula": "Sc4MgAgIn2", "space_group": "R-3m", "property": "magnetic moments under pressure", "method": {"name": "r²SCAN, from cells of slightly less and more volume with the shape and atoms relaxed, at 0 K", "program": "dft", "known_error": "In our tests of r²SCAN on three strongly magnetic metals, the net moment's fall with pressure was within 12% of the measured one in two of them, but three times too small in YFe₂, and in 29 crystals whose d ln m/d ln V was 1 or more, another meta-GGA found no magnetic order in half, and typically differed by a factor of two in the rest."}, "caution": "The crystal's structure or ground state is in some doubt; see the notes after the results.", "structure": {"cell": {"a": 4.977, "c": 24.385}, "sites": [["Sc", "6c", 0, 0, 0.1292], ["Sc", "6c", 0, 0, 0.3802], ["Mg", "3a", 0, 0, 0], ["Ag", "3b", 0, 0, 0.5], ["In", "6c", 0, 0, 0.2548]], "relaxed_in": "r²SCAN", "starting_structure": "a calculated one from the Alexandria database"}, "values": {"log_moment_slope_with_log_volume": null, "hydrostatic_bulk_modulus_GPa": 72.4}, "ground_state": {"method": "r²SCAN", "program": "dft", "energy_above_hull_meV_per_atom": 18, "magnetic_order": "ferromagnetic", "kind_of_order_is_decided_in_this_method": false}, "notes_on_the_results": {"notes": ["With 2% less and more volume (steps of 0.02 in ln V), and the shape and atoms relaxed, in the same magnetic order, the pressure changes by +1.51 and −1.38 GPa, which is a bulk modulus of 72.4 GPa. Each 1% of volume changes a by 0.34% and c by 0.33%.", "The moments are too weak for a slope, at 0.017 μB per atom. From the squeezed cell to the stretched one, the integral of the spin density's size is 0.000, 0.017 and 0.059 μB per atom.", "The remaining notes are on the crystal's structure and ground state.", "The magnetic order is undecided, since the lowest states are too close to rank with confidence. DFT often gives a metal weak moments that the real one lacks, so this one's may not be real."]}, "run_times": {"this_property": ["r²SCAN relaxation in a fixed cell, 8 runs (8 atoms, 500 k-points, spin-polarised): from 20 s to 52 s (both of those: 3 steps) on 16 vCPUs (AMD EPYC), summing to 4.4 min."]}}